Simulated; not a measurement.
{"series": "Selective deposition: Ru(EtCp)(NC₄H₄) [(ethylcyclopentadienyl)(pyrrolyl)ruthenium], after each inhibitor, on two surfaces. The first is bare Cu(111), and the second is methylated amorphous SiO₂ (a model of SiOCH), with 2.8 Si–CH₃ and 1.4 OH per nm²", "what_changes": "the inhibitor", "about": "These values are gathered from the members' own records, and the series may have further members that aren't given here. A pair of members is compared in the methods that have both. The methods disagree on it if two put it in opposite orders, each by more than any stated margin, and it's otherwise too close to tell if one is within that margin. Signs are counted likewise. A percentage is null where the mean size is within the margin. Agreement between methods doesn't show that they're right.", "quantities": [{"quantity": "the inhibitor's binding energy on the first clean surface less that on the second, in eV, which is negative where the first binds it more strongly", "methods_and_checks": ["Plane-wave PAW DFT, on periodic slabs. Learned potentials quenched any glass and proposed the poses and paths, and r²SCAN+rVV10 refined the lowest, so it gives the structures, bond lengths and charges. The other functionals' energies are single points on those structures, with hybrids only where the slab has a gap. A lower pose or path may exist, and only a few sorts of first reaction were searched. This method's transition states missed our check against measurements: r²SCAN+rVV10 put 18 of 19, mostly of small molecules on silicon and metals, lower against the gas than experiments do, and was off by 0.38 eV on average (76% of their mean size, or 3.7 decades in a rate at 250 °C), and rev-vdW-DF2 by 0.30 eV (59%). A second check judged r²SCAN+rVV10's mean errors by pass marks that we fixed beforehand. Its measurements are mostly of small molecules, and its desorptions mostly of weakly bound ones, near 200 K. The 55 free-energy barriers to desorption from metals were 22% off, mostly too high, which passes, but is no better than guessing one value for all (rev-vdW-DF2 was 30% off, mostly too low, and misses). Without Au and Ag r²SCAN+rVV10's error is 32%, which would miss. The 31 on bare oxides and graphite were 18% off, which passes (rev-vdW-DF2 was 29% off, and misses). The 20 prefactors of desorption were 1.5 decades off, mostly too high, which only just passes, but is no better than guessing one value for all. The 16 free-energy barriers to a first reaction on metals were 26% off, mostly too low, which misses (rev-vdW-DF2 was 26% off, mostly too low, and misses). The 14 free-energy barriers to a layer's decomposition on metals were 51% off, mostly too high, which misses, and is no better than guessing one value for all (rev-vdW-DF2 was 50% off, and misses). The worst was four times too high, in a perfect layer that left its fragments no free site, and 3 more layers gave no value. The 10 chances that a precursor reacts at a collision were 4.2 decades off, too high in 8, which misses, and is no better than guessing one value for all (rev-vdW-DF2 was 4.0 decades off, too high in 8, and misses). About half of those references are our estimates from the dose that saturates a face, whereas the calculation is for its best site. The 12 chances that H₂ or CH₄ reacts at a collision with a metal were 1.6 decades off, too high in 12, which passes (rev-vdW-DF2 was 1.0 decades off, too high in 10, and passes). The 43 full layers' densities were 27% off, which misses. On metals the outcome was right for 42 of 43 molecules that react on heating, and 18 of 27 that leave whole, which misses. Another 5 of its slowest cases hadn't ended. No rate was checked for a precursor of Mo, Ru or Hf, on a native oxide, or for any precursor on a layer. These are calculated steps on ideal slabs, and no forecast of whether or where a film grows, even where the methods agree. A rule that we built on such steps called 22 of 50 published cases of selective deposition rightly (44%), where always saying “no selectivity” gets 25."], "members": [{"member": "BuSH [butanethiol]", "r²SCAN+rVV10": -0.39, "rev-vdW-DF2": -0.16, "optB88-vdW": -0.03}, {"member": "SiMe₂(NMe₂)₂ [bis(dimethylamino)dimethylsilane]", "r²SCAN+rVV10": -0.24, "rev-vdW-DF2": 0.09, "optB88-vdW": 0.16}, {"member": "SiMe₃(NMe₂) [(dimethylamino)trimethylsilane]", "r²SCAN+rVV10": -0.09, "rev-vdW-DF2": 0.13, "optB88-vdW": 0.17}, {"member": "aniline", "r²SCAN+rVV10": -0.25, "rev-vdW-DF2": 0.04, "optB88-vdW": 0.17}], "agreement": {"margin": 0.05, "all methods": {"on_each_member's_sign": {"agree": 0, "disagree": 3, "too_close_to_tell": 1}, "on_each_pair's_order": {"agree": 3, "disagree": 0, "too_close_to_tell": 3}}, "rev-vdW-DF2 against r²SCAN+rVV10": {"on_each_member's_sign": {"agree": 1, "disagree": 2, "too_close_to_tell": 1}, "on_each_pair's_order": {"agree": 4, "disagree": 0, "too_close_to_tell": 2}, "mean_difference": 0.267, "mean_absolute_difference_as_percent_of_the_mean_size": 110.3, "mean_absolute_difference_in_changes_between_members_as_percent_of_their_mean_size": 42.9}, "optB88-vdW against r²SCAN+rVV10": {"on_each_member's_sign": {"agree": 0, "disagree": 3, "too_close_to_tell": 1}, "on_each_pair's_order": {"agree": 3, "disagree": 0, "too_close_to_tell": 3}, "mean_difference": 0.36, "mean_absolute_difference_as_percent_of_the_mean_size": 148.5, "mean_absolute_difference_in_changes_between_members_as_percent_of_their_mean_size": 57.1}}}]}